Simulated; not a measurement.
{"formula": "Li2CoBr4", "space_group": "P2/m", "property": "electric field gradients and quadrupole couplings", "method": {"name": "r²SCAN+U (U = 2.3 eV on Co)", "program": "dft", "known_error": "In our tests on 74 crystals, none a known magnet or with a U, 83 quadrupole couplings lay typically 10% from the measured ones, but small ones can be far off, and in four salts with nearly degenerate d orbitals Fe's Mössbauer splittings were mostly 1.6 to 3 times too large."}, "notes": ["The gradients are for atoms at rest. Vzz is the tensor's principal value of largest size. A coupling is the size of eQVzz/h, for the isotope's tabulated quadrupole moment Q (Stone, IAEA, INDC(NDS)-0833, 2021). A site's number counts its element's sites in the structure's order.", "The gradients are those of the magnetic state, whose order, uneven filling of the orbitals or slight distortion can give a site a gradient or an asymmetry that the structure's symmetry forbids. Where it makes a site's atoms differ, the largest is given. An NQR line leaves out the hyperfine field of that order, which would split it.", "The remaining notes are on the crystal's structure and ground state.", "In our tests on five chlorides and bromides, the gap in r²SCAN with a U was up to 1.5 eV too narrow.", "r²SCAN+U can choose the wrong magnetic order, or give one to a crystal that really has none.", "With a U, an order of the d orbitals can distort a crystal far more than it really does."], "caution": "Some of these results are doubtful; see the notes after them.", "values": {"sites": {"Li1": {"Vzz_1e21_V_per_m2": -0.008, "asymmetry": 0.24, "isotope": "7Li", "quadrupole_coupling_size_MHz": 0.0073, "highest_NQR_line_MHz": 0.0037}, "Li2": {"Vzz_1e21_V_per_m2": 0.006, "asymmetry": 0.72, "isotope": "7Li", "quadrupole_coupling_size_MHz": 0.0057, "highest_NQR_line_MHz": 0.0031}, "Co": {"Vzz_1e21_V_per_m2": 8.03, "asymmetry": 0.23, "isotope": "59Co", "quadrupole_coupling_size_MHz": 81.5, "highest_NQR_line_MHz": 17.4}, "Br1": {"Vzz_1e21_V_per_m2": -7.09, "asymmetry": 0.92, "Vzz_axis": "towards a neighbouring Li", "isotope": "79Br", "quadrupole_coupling_size_MHz": 52.9, "highest_NQR_line_MHz": 29.9}, "Br2": {"Vzz_1e21_V_per_m2": 7.13, "asymmetry": 0.4, "Vzz_axis": "towards a neighbouring Co", "isotope": "79Br", "quadrupole_coupling_size_MHz": 53.2, "highest_NQR_line_MHz": 27.3}}}, "structure": {"cell": {"a": 6.671, "b": 3.819, "c": 6.712, "beta": 109.26}, "sites": [["Li", "1a", 0, 0, 0], ["Li", "1g", 0.5, 0, 0.5], ["Co", "1e", 0.5, 0.5, 0], ["Br", "2m", 0.2689, 0, 0.767], ["Br", "2n", 0.2601, 0.5, 0.24]], "relaxed_in": "r²SCAN+U (U = 2.3 eV on Co)", "starting_structure": "a calculated one, made by putting other elements into a structure from the Materials Project or the Crystallography Open Database and relaxing it with the learned potential PET-OMat"}, "ground_state": {"method": "r²SCAN+U", "program": "dft", "energy_above_hull_meV_per_atom": 6, "magnetic_order": "antiferromagnetic"}, "notes_on_the_results": {"notes": ["By Löwdin's projections, Br1's p orbital along the axis of Vzz holds 1.91 electrons, and the two across it 1.85 each on average; Br2's p orbital along the axis of Vzz holds 1.85 electrons, and the two across it 1.91 each on average. These counts move charge from anions to cations, so they compare only between sites with like neighbours, and to about 0.03 electron. In our tests an imbalance of under 0.2 electron followed the gradient poorly.", "Where the asymmetry is near 1, Vzz's sign and axis say little.", "The remaining notes are on the crystal's structure and ground state.", "The crystal's structure is within 0.1 Å of space group Cmmm.", "The crystal's relaxation began in space group Cmmm with 7 atoms in the primitive cell, and didn't keep that symmetry.", "Learned potentials relaxed some other structures of this formula and put them higher, and DFT didn't calculate them, so one may still be lower.", "The electrons with a U may settle in several states, and this is the lowest that a search found in this cell."]}, "run_times": {"this_property": ["r²SCAN+U single point with electric field gradients (14 atoms, 120 k-points, spin-polarised): 13 s on 16 vCPUs (AMD EPYC).", "r²SCAN+U single point (14 atoms, 120 k-points, spin-polarised): 35 s on 16 vCPUs (Intel Xeon).", "Together these used 13 vCPU-minutes."]}}